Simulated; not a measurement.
{"series": "P on N's site in different crystals, at a charge of +1, as a scatterer of heat", "what_changes": "the host, in order of its own conductivity", "about": "These values are gathered from the members' own records, and the series may have further members that aren't given here. A pair of members is compared in the methods that have both. The methods disagree on it if two put it in opposite orders, each by more than any stated margin, and it's otherwise too close to tell if one is within that margin. Signs are counted likewise. A percentage is null where the mean size is within the margin. Agreement between methods doesn't show that they're right.", "quantities": [{"quantity": "the thermal resistivity that 1e20 defects per cm³ add at 300 K, in m K/kW", "methods_and_checks": ["Each value is from VASP's force constants in that method, our T-matrix for one defect, and phono3py's Boltzmann equation, with our own sum over the three lowest branches. HSE06 and PBEsol take part of their force constants from r²SCAN, so the three aren't independent. Scattering by free carriers is left out, and for dopants that give them the measured added resistivity is typically four times r²SCAN's. For other impurities r²SCAN's is typically off by a factor of 1.6, either way. Both missed our pass mark of 1.5. Defects nearly always lower the conductivity, so the tally of signs says little here."], "members": [{"member": "β-Si3N4", "note": "It's rough in PBEsol, for a reason that its own record gives. It's at 6h (0.3303, 0.299, 0.25). Our conductivity of pure β-Si3N4 is 1.5 to 2 times the measured one.", "r²SCAN": 7.21, "HSE06": 7.49, "PBEsol": 8.88}, {"member": "AlN", "r²SCAN": 6.38, "HSE06": 5.36}], "agreement": {"all methods": {"on_each_member's_sign": {"agree": 2, "disagree": 0}, "on_each_pair's_order": {"agree": 1, "disagree": 0}}, "HSE06 against r²SCAN": {"on_each_member's_sign": {"agree": 2, "disagree": 0}, "on_each_pair's_order": {"agree": 1, "disagree": 0}, "mean_difference": -0.37, "mean_absolute_difference_as_percent_of_the_mean_size": 9.6, "mean_absolute_difference_in_changes_between_members_as_percent_of_their_mean_size": 156.6}}}, {"quantity": "the fall in the conductivity, as a mean over directions, at 300 K with 1e20 defects per cm³, in per cent", "methods_and_checks": ["Each value is from VASP's force constants in that method, our T-matrix for one defect, and phono3py's Boltzmann equation, with our own sum over the three lowest branches. HSE06 and PBEsol take part of their force constants from r²SCAN, so the three aren't independent. Scattering by free carriers is left out, and for dopants that give them the measured added resistivity is typically four times r²SCAN's. For other impurities r²SCAN's is typically off by a factor of 1.6, either way. Both missed our pass mark of 1.5. Defects nearly always lower the conductivity, so the tally of signs says little here."], "members": [{"member": "β-Si3N4", "note": "It's rough in PBEsol, for a reason that its own record gives. It's at 6h (0.3303, 0.299, 0.25). Our conductivity of pure β-Si3N4 is 1.5 to 2 times the measured one.", "r²SCAN": 60.0, "HSE06": 60.8, "PBEsol": 59.4}, {"member": "AlN", "r²SCAN": 68.4, "HSE06": 64.2}], "agreement": {"margin": 1.0, "all methods": {"on_each_member's_sign": {"agree": 2, "disagree": 0}, "on_each_pair's_order": {"agree": 1, "disagree": 0}}, "HSE06 against r²SCAN": {"on_each_member's_sign": {"agree": 2, "disagree": 0}, "on_each_pair's_order": {"agree": 1, "disagree": 0}, "mean_difference": -1.7, "mean_absolute_difference_as_percent_of_the_mean_size": 3.9, "mean_absolute_difference_in_changes_between_members_as_percent_of_their_mean_size": 59.5}}}, {"quantity": "the guest's mean stiffness against being moved alone, as a change in per cent from that of the atom that it replaces", "methods_and_checks": ["Each value is from VASP's force constants in that method, our T-matrix for one defect, and phono3py's Boltzmann equation, with our own sum over the three lowest branches. HSE06 and PBEsol take part of their force constants from r²SCAN, so the three aren't independent. Scattering by free carriers is left out, and for dopants that give them the measured added resistivity is typically four times r²SCAN's. For other impurities r²SCAN's is typically off by a factor of 1.6, either way. Both missed our pass mark of 1.5."], "members": [{"member": "β-Si3N4", "note": "It's rough in PBEsol, for a reason that its own record gives. It's at 6h (0.3303, 0.299, 0.25). Our conductivity of pure β-Si3N4 is 1.5 to 2 times the measured one.", "r²SCAN": -22.0, "HSE06": -25.0, "PBEsol": -26.0}, {"member": "AlN", "r²SCAN": -20.0, "HSE06": -20.0}], "agreement": {"margin": 2.0, "all methods": {"on_each_member's_sign": {"agree": 2, "disagree": 0}, "on_each_pair's_order": {"agree": 0, "disagree": 0, "too_close_to_tell": 1}}, "HSE06 against r²SCAN": {"on_each_member's_sign": {"agree": 2, "disagree": 0}, "on_each_pair's_order": {"agree": 0, "disagree": 0, "too_close_to_tell": 1}, "mean_difference": -1.5, "mean_absolute_difference_as_percent_of_the_mean_size": 7.1, "mean_absolute_difference_in_changes_between_members_as_percent_of_their_mean_size": null}}}]}